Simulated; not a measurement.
{"formula": "Np3(SH)S5", "space_group": "Cmc2_1", "property": "relaxed structure and formation energy", "method": {"name": "r²SCAN", "program": "dft", "known_error": "On compounds of Pa to Cm in our tests, with or without rVV10, it missed over 50 measured formation enthalpies by 0.07 to 0.08 eV per atom and 147 volumes by 2.2% on average."}, "notes": ["A learned potential took the relaxation's first steps, and DFT finished it. No distortion of lower symmetry was looked for, except any that an order of spins or orbitals brings, so the crystal may be unstable against one.", "The values with spin–orbit coupling rest on a further run, with no atom moved and the spins started along c. All the others leave it out. With Pa to Cm we haven't tested the coupling's effect on the formation energy against measurement, and it can differ much between functionals and between programs.", "The hull is built from a list of measured and predicted phases of these elements, in the same method. Most of those were relaxed by a learned potential and then loosely by DFT, which in a few left the potential's cell as it was.", "In our tests the cohesive energies of Th to Cm missed by up to 1 eV per atom.", "The states at the Fermi level are averaged over about 0.1 eV.", "A label such as Np1 counts that element's sites, in the structure's order.", "Our list of phases has no other structure of this formula, so none was compared.", "A partly filled 5f shell has several states in r²SCAN, and a calculation can end in one that is up to 0.1 eV per atom above the lowest, with another gap and another ranking of the magnetic orders.", "The moments on neptunium are the spins alone, without the orbital moment, which opposes the spin and is usually as large or larger. The real moments on neptunium, and their order, may be quite different, or they may vanish.", "Neptunium has no stable isotope, so this crystal is radioactive.", "r²SCAN puts the filled 5f levels of neptunium too high and the empty ones too low, which can close a gap, and then makes its magnetic order unreliable.", "r²SCAN can give a metal moments that are too large, or that the real one lacks, and can choose the wrong order."], "values": {"formation_energy_eV_per_atom": -1.629, "energy_above_hull_meV_per_atom": 88, "cohesive_energy_eV_per_atom": 4.94, "band_gap_eV": 0.0, "states_at_fermi_level_per_eV_per_atom": 0.4, "unenhanced_sommerfeld_coefficient_mJ_per_K2_per_mol_of_atoms": 0.95, "density_g_per_cm3": 6.49, "volume_Å3_per_atom": 23.14, "magnetic_order": "ferromagnetic", "kind_of_order_is_decided_in_this_method": true, "net_moment_μB_per_formula_unit": 10.0, "formation_energy_with_spin_orbit_eV_per_atom": -1.601, "band_gap_with_spin_orbit_eV": 0.0, "states_at_fermi_level_with_spin_orbit_per_eV_per_atom": 0.44, "dimensions_of_bonding": 3, "is_polar": true, "nearest_neighbours_Å": {"H–S": 1.35, "Np–S": 2.66}, "neighbours": {"Np1": "7 S at 2.66 to 2.83 Å", "Np2": "7 S at 2.74 to 3.05 Å", "H": "1 S at 1.35 Å, facing 2 S at 2.98 Å (S–H···S 142°)", "S1": "1 H at 1.35 Å and 3 Np (1 at 2.78 and 2 at 2.81 Å)", "S2": "4 Np (2 at 2.76 and 2 at 3.05 Å)", "S3": "4 Np at 2.75 to 2.83 Å", "S4": "3 Np (1 at 2.66, 1 at 2.74 and 1 at 2.84 Å)"}, "shortest_distances_of_other_pairs_Å": {"Np–Np": 3.91}, "lowest_mixture_of_other_formulas": [{"formula": "Np3S5", "space_group": "Pnma", "share_of_atoms": 0.7, "formation_energy_eV_per_atom": -2.105, "structure_is_from": "the Materials Project"}, {"formula": "H2S", "space_group": "Pbcm", "share_of_atoms": 0.15, "formation_energy_eV_per_atom": -0.171, "structure_is_from": "the Materials Project"}, {"formula": "NpS3", "space_group": "P2_1/m", "share_of_atoms": 0.15, "formation_energy_eV_per_atom": -1.451, "structure_is_by_analogy": true}], "energy_above_that_mixture_meV_per_atom": 88}, "structure": {"cell": {"a": 10.694, "b": 13.196, "c": 6.559}, "sites": [["Np", "4a", 0, 0.1047, 0], ["Np", "8b", 0.183, 0.3957, 0.0994], ["H", "4a", 0, 0.2637, 0.474], ["S", "4a", 0, 0.2681, 0.2679], ["S", "4a", 0, 0.484, 0.8622], ["S", "8b", 0.1604, 0.0324, 0.2943], ["S", "8b", 0.1673, 0.2277, 0.831]], "relaxed_in": "r²SCAN", "before_relaxation": {"source": "a calculated one from the Alexandria database", "left_out_as_compressed": true, "compared_with": "the relaxed cell, which is over 3% larger"}}, "notes_on_the_results": {"notes": ["Through its 7 S, Np1 shares edges with 8 Np, and corners with 2 Np. Through its 7 S, Np2 shares a face with 1 Np, edges with 5 Np, and corners with 5 Np.", "The formation energy is relative to α-Np, H₂ molecules and orthorhombic S₈."]}, "run_times": {"relaxation_and_ground_state": ["The learned potential PET-OMat, first guess at the structure, which DFT may not use (20 atoms): 7 s on 4 vCPUs (AMD EPYC).", "r²SCAN single point (20 atoms, 24 k-points, spin-polarised): 15 min on 4 vCPUs (Intel Xeon).", "r²SCAN single point, 14 runs (spin-polarised): from 1.9 min (40 atoms, 48 k-points, light settings) to 21 min (20 atoms, 200 k-points) on 16 vCPUs, summing to 1.9 h.", "r²SCAN relaxation, with its SCF unconverged, 3 runs (20 atoms, spin-polarised): from 2.0 min (90 k-points) to 12 min (200 k-points) on 16 vCPUs, summing to 18 min.", "r²SCAN relaxation (20 atoms, 90 k-points, spin-polarised, 8 steps): 39 min on 16 vCPUs (Intel Xeon).", "r²SCAN relaxation, 2 runs (20 atoms, spin-polarised, 6 steps): 26 min (192 k-points) and 37 min (200 k-points) on 32 vCPUs (Intel Xeon).", "r²SCAN single point, with its SCF unconverged, 2 runs (20 atoms, spin-polarised, light settings): 6.4 min (96 k-points) and 7.1 min (90 k-points) on 16 vCPUs (Intel Xeon).", "r²SCAN single point with band energies, 2 runs (20 atoms, 192 k-points, spin-polarised): 18 min (bands at 23 k-points) and 26 min (bands at 88 k-points) on 16 vCPUs (Intel Xeon).", "r²SCAN single point with density of states (20 atoms, 54 k-points, 432-point k-mesh for the density of states, spin-polarised): 7.7 min on 16 vCPUs (Intel Xeon).", "r²SCAN+SOC single point with density of states (20 atoms, 54 k-points, 432-point k-mesh for the density of states): 26 min on 16 vCPUs (Intel Xeon).", "Together these used 104 vCPU-hours."]}}